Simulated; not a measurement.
{"property": "energy of a planar fault", "host": "Au", "host_structure": "fcc", "fault": "coherent twin boundary on (1 1 1)", "condition": "+3% of normal strain", "series": ["The coherent twin boundary on (1 1 1) in fcc Au, by normal strain"], "definition": "The energy is the excess over the perfect crystal, for each unit of the fault's area. The strain lies along the normal, with the plane's lattice held. Every functional's energy is at r²SCAN's constant normal stress, and counts the work done against that, which is most of the strain's effect, so their agreement on it says little.", "method": "r²SCAN, with plane waves and PAW, in a periodic cell of 14 atoms with no vacuum, and two boundaries in its 34 Å. The stacking defines the structure, so none was searched for. The atoms and the cell relaxed along the normal, keeping the threefold symmetry. The plane waves faded out smoothly about a cutoff of 420 eV, with Gaussian smearing of 0.2 eV, and energies are taken to zero width. It was relaxed on 21×21×2 k-points, and its energy is on 38×38×4. The DFT code's search for lower electronic states ran on each final structure, and included magnetic ones. PBEsol, RPBE and LDA repeated it as single points on r²SCAN's structures, at 330, 330 and 330 eV. The structures were scaled by 0.990 for PBEsol, 1.018 for RPBE and 0.981 for LDA, which brings the pure host to that functional's own volume. There is no spin–orbit coupling, and no vibration or temperature. Neighbours are listed out to 3.56 Å, or to 1.22 times the nearest one's distance if that is more.", "known_errors": "Against measured intrinsic faults in eight fcc metals, three of them from compilations, the median error was 7% (11 mJ/m²) in r²SCAN, 9% in PBEsol and 21% in RPBE. Other stackings weren't checked, nor any hcp metal but Co. Cells half as long again moved 14 faults' energies by 1.2 mJ/m² (0.5%) on average, and at most by 9 (2.5%). A metal's expansion is an estimate, corrected by the finer mesh's stress and a guessed stiffness, and can differ by 0.05 Å from its relaxed structure's. The effect of strain or of carriers hasn't been checked against measurements.", "fault_energy_mJ_per_m2": {"r2SCAN": 6.7, "PBEsol": 8.1, "RPBE": 3.7, "LDA": 8.5}, "agreement": "The methods agree on the sign. They span 4.8, or 71% of their mean size.", "at_the_fault_r2SCAN": {"energy_for_each_cell_of_the_plane_meV": 3.1, "area_of_that_cell_ang2": 7.37, "on_the_coarser_mesh_mJ_per_m2": -0.8, "expansion_along_the_normal_ang": 0.02, "layers_by_cubic_or_hexagonal_stacking": "ccchcccccchccc", "nearest_inequivalent_atoms": [{"element": "Au", "height_ang": -4.91, "stacking": "cubic", "neighbours_ang": "6 Au at 2.916, 6 Au at 2.975", "bader_charge_e": 0.0}, {"element": "Au", "height_ang": -2.46, "stacking": "cubic", "neighbours_ang": "6 Au at 2.916, 3 Au at 2.975, 3 Au at 2.982", "bader_charge_e": 0.0}, {"element": "Au", "height_ang": 0.0, "stacking": "hexagonal", "neighbours_ang": "6 Au at 2.916, 6 Au at 2.982", "bader_charge_e": 0.0}]}, "perfect_crystal_r2SCAN": {"space_group": "Fm-3m (225)", "unstrained_cell_to_which_the_indices_refer": {"a_ang": 4.124, "b_ang": 4.124, "c_ang": 4.124, "alpha": 90.0, "beta": 90.0, "gamma": 90.0}, "bulk_modulus_at_fixed_shape_and_sites_GPa": 154, "stress_xx_yy_zz_GPa_tension_positive": [3.6, 3.6, 4.8], "atoms": [{"element": "Au", "neighbours_ang": "6 Au at 2.916, 6 Au at 2.975", "bader_charge_e": 0.0}]}, "structure_r2SCAN": {"space_group": "P6_3/mmc (194)", "cell_ang": [[2.916, 0.0, 0.0], [1.458, 2.526, 0.0], [0.0, 0.0, 34.377]], "atoms_ang": ["Au 0.000 0.000 -0.019", "Au 2.916 1.684 2.435", "Au 1.458 0.842 4.887", "Au 0.000 0.000 7.348", "Au 1.458 0.842 9.810", "Au 2.916 1.684 12.262", "Au 0.000 0.000 14.716", "Au 1.458 0.842 17.169", "Au 2.916 1.684 19.623", "Au 0.000 0.000 22.075", "Au 1.458 0.842 24.537", "Au 0.000 0.000 26.999", "Au 2.916 1.684 29.451", "Au 1.458 0.842 31.904"]}, "run_times": ["r²SCAN relaxation of the perfect crystal, in the DFT code (1 atoms): 12 s on 8 vCPUs (AMD EPYC).", "r²SCAN relaxation of a fault, with single points of it and of the perfect crystal, in the DFT code (14 atoms): 656 s on 16 vCPUs (Intel Xeon).", "PBEsol search for the perfect crystal's volume, in the DFT code (1 atoms): 5 s on 8 vCPUs (AMD EPYC).", "PBEsol single points on r²SCAN's structures, in the DFT code (14 atoms): 191 s on 16 vCPUs (AMD EPYC).", "RPBE search for the perfect crystal's volume, in the DFT code (1 atoms): 5 s on 8 vCPUs (AMD EPYC).", "RPBE single points on r²SCAN's structures, in the DFT code (14 atoms): 108 s on 16 vCPUs (AMD EPYC).", "LDA search for the perfect crystal's volume, in the DFT code (1 atoms): 4 s on 8 vCPUs (AMD EPYC).", "LDA single points on r²SCAN's structures, in the DFT code (14 atoms): 173 s on 16 vCPUs (AMD EPYC)."]}